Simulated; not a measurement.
{"material": "amorphous Ti₀.₈B₀.₂O₁.₃₈N₀.₃₅ on GaN", "family": "amorphous insulators on GaN and silicon carbide", "design": {"channel": "GaN", "host": "Ti", "guest": "B", "share": 0.2, "nitrogen": 0.2}, "what": "one cell of amorphous Ti₀.₈B₀.₂O₁.₃₈N₀.₃₅", "formula": "Ti32B8N14O55", "method": "Quenched from the melt with the learned potential PET-MAD, which also gave the vibrations, and relaxed with its cell in r²SCAN (our DFT code). The gap with vibrations is from one snapshot, so its difference from the gap at rest is noisy. A gap is at Γ. It passes over one filled level for every 20 anions, and up to as many empty ones that are spread over fewer than ten atoms. The optical permittivity is from r²SCAN in VASP.", "check_against_measurements": {"summary": "Barriers for holes were compared with 18 photoemission values from three groups, mostly of simple oxides on GaN. A change of insulator within one group's values was 0.63 eV off, against 1.03 eV for predicting no change, but among the metal oxides alone it was hardly better than predicting no change. Barriers for electrons failed the same check (1.6 eV off, no better than no change), and oxynitrides, the interface's own dipole and the other properties are unchecked.", "properties": {"barrier for holes": {"bar": "missed, with an error in a change of 0.63 eV, where 0.5 was allowed and predicting no change gives 1.03", "least_change_taken_as_resolved": "0.65 eV"}}, "failed": {"barrier for electrons": "an error in a change of 1.63 eV, against a bar of 0.50 and 1.60 for predicting no change"}}, "known_limit": "Against 12 measured cases on GaN and SiC, ten of this method's conduction edges were within about 0.8 eV, as often high as low. MgO's was about 3 eV too low, and that of an oxide of Al and Ti 1.5 eV too high. So a change in the barrier for electrons between insulators was no better than predicting none.", "caveats": ["By our own rule, a cell is partly crystallised if its cations' strongest Bragg peak is over half a perfect crystal's. Glassy ones have 0.15 to 0.4 of it, and some lie between.", "The hybrid's gaps of these glasses can miss those of real films by about 2 eV either way. Silica's is 9.9 eV against a measured 8.9 (Afanas'ev and Stesmans, 2000), and MgO's barriers on GaN are 2.3 eV for holes and 0.1 for electrons, against a measured 1.2 and 2.8 (Supardan and colleagues, 2019)."], "quench_ps": 13.8, "partly_crystallised": false, "gap_ev": {"r2scan": 2.696, "hse06": 3.689, "dielectric_dependent_pbe0": 4.175, "dielectric_dependent_pbe0_with_vibrations": 4.277}, "cations": {"B": {"anions_around": 2.75, "median_bond_angstrom": 1.371}, "Ti": {"anions_around": 5.094, "median_bond_angstrom": 1.91}}, "largest_force_left_ev_angstrom": 0.055, "structure_from_learned_potential": {"lattice_angstrom": [[11.537, 0.0, 0.0], [0.0, 11.537, 0.0], [0.0, 0.0, 11.537]], "sites_fractional": [["Ti", 0.7585, 0.011, 0.8918], ["B", 0.1251, 0.0884, 0.698], ["Ti", 0.1607, 0.3673, 0.322], ["O", 0.9908, 0.9664, 0.4538], ["Ti", 0.8858, 0.5214, 0.8838], ["O", 0.9153, 0.4828, 0.064], ["Ti", 0.5427, 0.8873, 0.9101], ["O", 0.807, 0.2318, 0.1247], ["O", 0.2651, 0.6931, 0.3087], ["N", 0.8297, 0.6375, 0.7732], ["O", 0.387, 0.1202, 0.4471], ["Ti", 0.4773, 0.1747, 0.0513], ["O", 0.7714, 0.9747, 0.5887], ["N", 0.7004, 0.7053, 0.1954], ["O", 0.6139, 0.1959, 0.3302], ["O", 0.2675, 0.0451, 0.9269], ["Ti", 0.0421, 0.4052, 0.1092], ["O", 0.1323, 0.4962, 0.1981], ["B", 0.9966, 0.8382, 0.1046], ["Ti", 0.7869, 0.5704, 0.1371], ["B", 0.3339, 0.9841, 0.0017], ["Ti", 0.5828, 0.0467, 0.2832], ["N", 0.6948, 0.8989, 0.0013], ["O", 0.8704, 0.5734, 0.2841], ["O", 0.4623, 0.7627, 0.4104], ["N", 0.7923, 0.3441, 0.3378], ["O", 0.8036, 0.6449, 0.9905], ["Ti", 0.7003, 0.2993, 0.0364], ["Ti", 0.8847, 0.2072, 0.2625], ["O", 0.837, 0.2059, 0.6358], ["N", 0.4183, 0.6263, 0.8175], ["Ti", 0.504, 0.2185, 0.7136], ["N", 0.3133, 0.4395, 0.3076], ["O", 0.5702, 0.5276, 0.936], ["Ti", 0.6335, 0.3426, 0.2782], ["O", 0.4101, 0.5558, 0.5234], ["Ti", 0.5298, 0.4431, 0.557], ["O", 0.4098, 0.1643, 0.8328], ["Ti", 0.3395, 0.6786, 0.4635], ["O", 0.2866, 0.9144, 0.0817], ["Ti", 0.7977, 0.2753, 0.7819], ["Ti", 0.5773, 0.5996, 0.7911], ["O", 0.2926, 0.7515, 0.5916], ["O", 0.6338, 0.3149, 0.5385], ["O", 0.8554, 0.1503, 0.4246], ["N", 0.5333, 0.4321, 0.3724], ["Ti", 0.8066, 0.544, 0.6381], ["Ti", 0.4359, 0.5923, 0.9834], ["O", 0.5574, 0.294, 0.1341], ["O", 0.853, 0.6351, 0.5081], ["O", 0.195, 0.7477, 0.8236], ["O", 0.4401, 0.1046, 0.2039], ["Ti", 0.311, 0.0973, 0.312], ["O", 0.7296, 0.0274, 0.2288], ["O", 0.8518, 0.8964, 0.835], ["O", 0.0237, 0.0662, 0.6598], ["O", 0.8951, 0.8967, 0.1214], ["O", 0.6565, 0.7333, 0.4413], ["O", 0.5627, 0.8871, 0.2128], ["N", 0.2269, 0.1147, 0.7351], ["O", 0.8369, 0.1549, 0.8718], ["O", 0.8768, 0.4261, 0.7459], ["Ti", 0.6207, 0.9622, 0.6401], ["O", 0.1622, 0.3421, 0.0239], ["O", 0.6422, 0.2662, 0.7699], ["Ti", 0.7774, 0.2813, 0.5006], ["Ti", 0.5414, 0.7335, 0.1787], ["Ti", 0.7359, 0.8821, 0.1581], ["N", 0.5224, 0.0921, 0.6095], ["O", 0.4459, 0.6007, 0.1703], ["O", 0.2063, 0.2125, 0.3169], ["O", 0.3518, 0.266, 0.0295], ["O", 0.8422, 0.84, 0.3306], ["O", 0.26, 0.9501, 0.3092], ["B", 0.28, 0.3598, 0.0254], ["Ti", 0.2808, 0.5795, 0.1887], ["Ti", 0.7843, 0.7584, 0.8745], ["Ti", 0.2283, 0.8287, 0.2026], ["O", 0.0414, 0.5582, 0.8998], ["N", 0.0707, 0.839, 0.2058], ["O", 0.3257, 0.471, 0.0291], ["O", 0.6952, 0.447, 0.1455], ["N", 0.2337, 0.6847, 0.0766], ["N", 0.639, 0.5318, 0.6488], ["O", 0.6214, 0.1685, 0.9805], ["O", 0.455, 0.0023, 0.0006], ["O", 0.8624, 0.4165, 0.527], ["Ti", 0.8999, 0.0558, 0.5522], ["B", 0.3022, 0.1088, 0.8296], ["B", 0.4831, 0.0716, 0.4954], ["Ti", 0.3313, 0.7517, 0.7489], ["N", 0.0007, 0.3282, 0.2499], ["O", 0.4145, 0.8673, 0.8111], ["O", 0.9794, 0.0822, 0.2418], ["O", 0.0769, 0.4313, 0.4338], ["N", 0.6269, 0.9853, 0.8014], ["O", 0.0161, 0.7845, 0.0018], ["Ti", 0.9206, 0.4446, 0.3743], ["B", 0.423, 0.4359, 0.3372], ["O", 0.5501, 0.9941, 0.4294], ["O", 0.5013, 0.7478, 0.0218], ["B", 0.5564, 0.7773, 0.4833], ["Ti", 0.1277, 0.6849, 0.9496], ["Ti", 0.7919, 0.7007, 0.3752], ["Ti", 0.9718, 0.9378, 0.3013], ["O", 0.5501, 0.8238, 0.592], ["O", 0.629, 0.749, 0.8262], ["O", 0.7764, 0.3822, 0.923], ["O", 0.4424, 0.3511, 0.6512]]}, "structure_after_r2scan": {"lattice_angstrom": [[11.275, 0.013, -0.24], [0.013, 11.552, -0.266], [-0.24, -0.266, 11.704]], "sites_fractional": [["Ti", 0.7448, 0.002, 0.8924], ["B", 0.1736, 0.1248, 0.68], ["Ti", 0.1655, 0.4231, 0.3296], ["O", 0.9805, 0.969, 0.4548], ["Ti", 0.8754, 0.5095, 0.8906], ["O", 0.918, 0.4788, 0.0668], ["Ti", 0.5233, 0.8687, 0.8969], ["O", 0.8318, 0.2372, 0.1359], ["O", 0.3366, 0.7678, 0.2218], ["N", 0.8408, 0.6348, 0.7759], ["O", 0.4288, 0.1447, 0.4104], ["Ti", 0.4889, 0.1611, 0.0446], ["O", 0.7868, 0.9952, 0.6034], ["N", 0.6849, 0.6987, 0.1836], ["O", 0.6479, 0.202, 0.3069], ["O", 0.252, 0.0544, 0.9061], ["Ti", 0.0506, 0.4012, 0.1114], ["O", 0.1543, 0.5045, 0.1902], ["B", 0.0062, 0.8076, 0.1406], ["Ti", 0.7859, 0.5696, 0.1343], ["B", 0.31, 0.9848, 0.9819], ["Ti", 0.6086, 0.0443, 0.283], ["N", 0.684, 0.8888, 0.9964], ["O", 0.8654, 0.5924, 0.2786], ["O", 0.4115, 0.7793, 0.47], ["N", 0.8084, 0.3676, 0.3512], ["O", 0.7935, 0.6334, 0.9849], ["Ti", 0.7122, 0.2838, 0.0449], ["Ti", 0.9115, 0.2288, 0.2746], ["O", 0.8465, 0.2137, 0.6422], ["N", 0.3781, 0.5938, 0.814], ["Ti", 0.4706, 0.2057, 0.7125], ["N", 0.3148, 0.5424, 0.351], ["O", 0.5592, 0.5158, 0.9188], ["Ti", 0.6458, 0.3522, 0.2819], ["O", 0.4351, 0.5621, 0.5653], ["Ti", 0.5367, 0.4229, 0.5559], ["O", 0.4202, 0.1784, 0.8794], ["Ti", 0.3306, 0.6496, 0.4982], ["O", 0.2453, 0.921, 0.0519], ["Ti", 0.7807, 0.2626, 0.7856], ["Ti", 0.5436, 0.5836, 0.7865], ["O", 0.2371, 0.6953, 0.6115], ["O", 0.6478, 0.3089, 0.5223], ["O", 0.882, 0.1697, 0.4345], ["N", 0.524, 0.4327, 0.3707], ["Ti", 0.7984, 0.5374, 0.6504], ["Ti", 0.4008, 0.5378, 0.9703], ["O", 0.5615, 0.2925, 0.1174], ["O", 0.8095, 0.6108, 0.4873], ["O", 0.1546, 0.7458, 0.8339], ["O", 0.4772, 0.098, 0.1901], ["Ti", 0.3432, 0.1684, 0.2759], ["O", 0.7548, 0.0085, 0.2329], ["O", 0.8443, 0.8831, 0.8451], ["O", 0.0704, 0.1026, 0.6401], ["O", 0.8936, 0.8515, 0.1422], ["O", 0.5914, 0.72, 0.3928], ["O", 0.5655, 0.8898, 0.2104], ["N", 0.2805, 0.1516, 0.7257], ["O", 0.8284, 0.1407, 0.8647], ["O", 0.8488, 0.4176, 0.7555], ["Ti", 0.6283, 0.9683, 0.6329], ["O", 0.1551, 0.3179, 0.0252], ["O", 0.6235, 0.2437, 0.7649], ["Ti", 0.8034, 0.295, 0.5083], ["Ti", 0.5139, 0.7387, 0.1651], ["Ti", 0.7259, 0.8653, 0.1474], ["N", 0.5073, 0.088, 0.6038], ["O", 0.443, 0.5748, 0.1487], ["O", 0.2667, 0.2978, 0.3313], ["O", 0.3294, 0.2259, 0.1025], ["O", 0.8189, 0.8336, 0.3516], ["O", 0.2552, 0.0393, 0.2751], ["B", 0.2763, 0.3119, 0.0389], ["Ti", 0.2921, 0.6139, 0.181], ["Ti", 0.7716, 0.7475, 0.8731], ["Ti", 0.2341, 0.899, 0.2028], ["O", 0.0359, 0.5253, 0.8936], ["N", 0.0816, 0.8525, 0.2354], ["O", 0.3465, 0.3907, 0.9891], ["O", 0.7026, 0.4397, 0.1527], ["N", 0.2563, 0.6161, 0.0253], ["N", 0.6367, 0.5104, 0.6619], ["O", 0.6417, 0.1367, 0.996], ["O", 0.4333, 0.986, 0.9892], ["O", 0.8909, 0.4257, 0.5532], ["Ti", 0.9152, 0.0703, 0.5587], ["B", 0.3141, 0.1268, 0.8407], ["B", 0.5022, 0.0851, 0.4819], ["Ti", 0.2904, 0.7228, 0.761], ["N", 0.0353, 0.3325, 0.2517], ["O", 0.392, 0.842, 0.7991], ["O", 0.9791, 0.0843, 0.2528], ["O", 0.0715, 0.4973, 0.4304], ["N", 0.6129, 0.969, 0.7943], ["O", 0.0348, 0.73, 0.0572], ["Ti", 0.9052, 0.4973, 0.4097], ["B", 0.421, 0.4867, 0.3538], ["O", 0.5861, 0.0094, 0.4338], ["O", 0.4879, 0.751, 0.0186], ["B", 0.534, 0.7762, 0.4796], ["Ti", 0.1174, 0.6549, 0.947], ["Ti", 0.7513, 0.7017, 0.356], ["Ti", 0.9463, 0.9442, 0.3026], ["O", 0.5915, 0.8227, 0.576], ["O", 0.6102, 0.7306, 0.8222], ["O", 0.7704, 0.3648, 0.9305], ["O", 0.4385, 0.3346, 0.6361]]}, "run_times": ["r²SCAN and HSE06 on the channel's crystal in our DFT code (4 atoms): 11 s on 16 vCPUs (Intel Xeon).", "melt, quench and vibrations of the glass with PET-MAD, 6 runs (109 atoms): 2,207 to 2,312 s each on 4 vCPUs (AMD EPYC).", "r²SCAN relaxation of the glass in our DFT code, 6 runs (109 atoms): 179 to 1,024 s each on 16 vCPUs (AMD EPYC, Intel Xeon).", "levels of the glass in our DFT code, once with HSE06 and twice with dielectric-dependent PBE0, 6 runs (109 atoms): 311 to 602 s each on 16 vCPUs (AMD EPYC, Intel Xeon).", "melt and quench of the insulator on the channel with PET-MAD, 10 runs (299 atoms): 1,542 to 3,973 s each on 16 vCPUs (AMD EPYC).", "r²SCAN relaxation of the stack in our DFT code, 10 runs (389 atoms): 421 to 903 s each on 16 vCPUs (AMD EPYC, Intel Xeon)."]}